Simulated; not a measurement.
{"series": "Sr through sheets with a six-atom hole (one ring) whose 6 rim atoms each carry one H", "what_changes": "the sheet", "about": "These values are gathered from the members' own records, and the series may have further members that aren't given here. A pair of members is compared in the methods that have both. The methods disagree on it if two put it in opposite orders, each by more than any stated margin, and it's otherwise too close to tell if one is within that margin. Signs are counted likewise. A percentage is null where the mean size is within the margin. Agreement between methods doesn't show that they're right.", "quantities": [{"quantity": "the barrier for one neutral atom to pass through, from where it lands on the upper face (0 where it falls into the opening; a low one can hide a deep trap, as it leaves out the energy to get away), in eV", "methods_and_checks": ["Plane-wave PAW DFT in our DFT code, on a neutral, free-standing sheet. r²SCAN+rVV10 (in TaS₂ and NbS₂, rev-vdW-DF2) relaxed the minima and paths, which the learned potential PET-MAD-S 1.6 proposed, and the other functionals are single points at its structures. The barriers are unchecked, as we found no measured one for a metal's passage through a known opening. Against related measurements, mostly on supported sheets or bulk crystals, r²SCAN+rVV10 missed two of our marks. Taking a top under the free atom's energy plus 0.3 eV as passable, it gave 4 of 5 reported outcomes (3 of them inferred with DFT's help), but not the only one that was blocked, Au at bilayer silica. For K on graphene it gave a binding 46% (0.46 eV) stronger, and a height just over 7% lower, than those on graphite, against marks of 25% and 7%. It met our marks on 6 bond lengths in graphene's holes (1.2% off on average; 4 are EXAFS fits of N-doped carbon powders) and on adatoms' sites and magnetism (5 of 6 right, but not Co's site). The search can miss a lower path or minimum. A second one, with other random starts and twice the effort, moved 5 of 58 random cases' barriers by over 0.1 eV: one down by 0.4 eV (53%), and four up by 8 to 14%. Another learned potential led DFT to a barrier over 0.1 eV lower in 2 of 27 (by 4 to 5%), and to such a deeper minimum in 1 of 28 (by 7% of its binding). Cells about twice as large moved 10 barriers by 0.05 eV on average (1.5% of their mean, but 45% of the smallest), and their binding energies by up to 7%, though the cases that depend most on the k-mesh weren't among them. In 4 cases VASP, on the same structures, differed by up to 0.02 eV in the barrier (at most 8%) and up to 0.13 eV in the binding energy (29% of that one)."], "members": [{"member": "graphene", "note": "In r²SCAN+rVV10 the cell's moment is 0 μB at the upper landing and 2 at the top, so the barrier assumes that the spin changes freely on the way.", "r²SCAN+rVV10": 1.62, "HSE06+rVV10": 1.94, "rev-vdW-DF2": 1.72, "RPBE": 1.62}, {"member": "monolayer h-BN", "r²SCAN+rVV10": 1.42, "HSE06+rVV10": 1.82, "rev-vdW-DF2": 1.81, "RPBE": 1.75}], "agreement": {"margin": 0.1, "all methods": {"on_each_member's_sign": {"disagree": 0}, "on_each_pair's_order": {"agree": 0, "disagree": 1}}, "HSE06+rVV10 against r²SCAN+rVV10": {"on_each_member's_sign": {"disagree": 0}, "on_each_pair's_order": {"agree": 1, "disagree": 0}, "mean_difference": 0.36, "mean_absolute_difference_as_percent_of_the_mean_size": 23.7, "mean_absolute_difference_in_changes_between_members_as_percent_of_their_mean_size": 40.0}, "rev-vdW-DF2 against r²SCAN+rVV10": {"on_each_member's_sign": {"disagree": 0}, "on_each_pair's_order": {"agree": 0, "disagree": 0, "too_close_to_tell": 1}, "mean_difference": 0.245, "mean_absolute_difference_as_percent_of_the_mean_size": 16.1, "mean_absolute_difference_in_changes_between_members_as_percent_of_their_mean_size": 145.0}, "RPBE against r²SCAN+rVV10": {"on_each_member's_sign": {"disagree": 0}, "on_each_pair's_order": {"agree": 0, "disagree": 1}, "mean_difference": 0.165, "mean_absolute_difference_as_percent_of_the_mean_size": 10.9, "mean_absolute_difference_in_changes_between_members_as_percent_of_their_mean_size": 165.0}}}, {"quantity": "the atom's binding energy in the deepest minimum that was found at the opening with the sheet's atoms in their places, from the free atom (positive where it binds), in eV", "methods_and_checks": ["Plane-wave PAW DFT in our DFT code, on a neutral, free-standing sheet. r²SCAN+rVV10 (in TaS₂ and NbS₂, rev-vdW-DF2) relaxed the minima and paths, which the learned potential PET-MAD-S 1.6 proposed, and the other functionals are single points at its structures. The barriers are unchecked, as we found no measured one for a metal's passage through a known opening. Against related measurements, mostly on supported sheets or bulk crystals, r²SCAN+rVV10 missed two of our marks. Taking a top under the free atom's energy plus 0.3 eV as passable, it gave 4 of 5 reported outcomes (3 of them inferred with DFT's help), but not the only one that was blocked, Au at bilayer silica. For K on graphene it gave a binding 46% (0.46 eV) stronger, and a height just over 7% lower, than those on graphite, against marks of 25% and 7%. It met our marks on 6 bond lengths in graphene's holes (1.2% off on average; 4 are EXAFS fits of N-doped carbon powders) and on adatoms' sites and magnetism (5 of 6 right, but not Co's site). The search can miss a lower path or minimum. A second one, with other random starts and twice the effort, moved 5 of 58 random cases' barriers by over 0.1 eV: one down by 0.4 eV (53%), and four up by 8 to 14%. Another learned potential led DFT to a barrier over 0.1 eV lower in 2 of 27 (by 4 to 5%), and to such a deeper minimum in 1 of 28 (by 7% of its binding). Cells about twice as large moved 10 barriers by 0.05 eV on average (1.5% of their mean, but 45% of the smallest), and their binding energies by up to 7%, though the cases that depend most on the k-mesh weren't among them. In 4 cases VASP, on the same structures, differed by up to 0.02 eV in the barrier (at most 8%) and up to 0.13 eV in the binding energy (29% of that one)."], "members": [{"member": "graphene", "r²SCAN+rVV10": 1.23, "HSE06+rVV10": 1.0, "rev-vdW-DF2": 1.01, "RPBE": 0.47}, {"member": "monolayer h-BN", "r²SCAN+rVV10": 0.27, "HSE06+rVV10": 0.23, "rev-vdW-DF2": 0.22, "RPBE": -0.18}], "agreement": {"margin": 0.1, "all methods": {"on_each_member's_sign": {"agree": 1, "disagree": 1}, "on_each_pair's_order": {"agree": 1, "disagree": 0}}, "HSE06+rVV10 against r²SCAN+rVV10": {"on_each_member's_sign": {"disagree": 0}, "on_each_pair's_order": {"agree": 1, "disagree": 0}, "mean_difference": -0.135, "mean_absolute_difference_as_percent_of_the_mean_size": 18.0, "mean_absolute_difference_in_changes_between_members_as_percent_of_their_mean_size": 19.8}, "rev-vdW-DF2 against r²SCAN+rVV10": {"on_each_member's_sign": {"disagree": 0}, "on_each_pair's_order": {"agree": 1, "disagree": 0}, "mean_difference": -0.135, "mean_absolute_difference_as_percent_of_the_mean_size": 18.0, "mean_absolute_difference_in_changes_between_members_as_percent_of_their_mean_size": 17.7}, "RPBE against r²SCAN+rVV10": {"on_each_member's_sign": {"agree": 1, "disagree": 1}, "on_each_pair's_order": {"agree": 1, "disagree": 0}, "mean_difference": -0.605, "mean_absolute_difference_as_percent_of_the_mean_size": 80.7, "mean_absolute_difference_in_changes_between_members_as_percent_of_their_mean_size": 32.3}}}]}